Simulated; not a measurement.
{"formula": "K3Mn2Cl7", "space_group": "I4/mmm", "property": "magnetic ordering temperature, exchange couplings and magnons", "method": {"name": "r²SCAN+U+rVV10 (U = 1.7 eV on Mn) fit to collinear orders' energies, with a classical Monte Carlo", "program": "The DFT code and UppASD 6.0.2", "known_error": "On oxides and fluorides with a U it was mostly too low, and came within a quarter of the measured ordering temperature for 7 of 9 in our first test but only 1 of 11 in a second, where it gave 0.1 to 2 times the measured one, and it was far too high for a ferromagnetic iodide."}, "notes": ["The couplings are from the energies of collinear orders, with the relaxed crystal held. 13 runs were made, in cells of up to 24 atoms. The k-meshes have 24 to 49 points.", "The Curie–Weiss temperature is much rougher than an ordering temperature, and can have the wrong sign where couplings compete.", "A coupling's neighbours are the number of such pairs that an atom of its first site has, on average.", "With the same couplings, quantum spins S would have mean-field and Curie–Weiss temperatures (S + 1)/S times as large as these classical ones.", "With a U the couplings and magnons may still be too strong. Classical spins order too low, which can hide that in the temperature.", "The remaining notes are on the crystal's structure and ground state.", "In our tests on five chlorides and bromides, the gap in r²SCAN with a U was up to 1.5 eV too narrow.", "r²SCAN+U+rVV10 can choose the wrong magnetic order, or give one to a crystal that really has none."], "caution": "Some of these results are doubtful; see the notes after them.", "structure": {"cell": {"a": 4.997, "c": 25.327}, "sites": [["K", "2a", 0, 0, 0], ["K", "4e", 0, 0, 0.1807], ["Mn", "4e", 0, 0, 0.399], ["Cl", "2b", 0, 0, 0.5], ["Cl", "4e", 0, 0, 0.3014], ["Cl", "8g", 0, 0.5, 0.0964]], "relaxed_in": "r²SCAN+U+rVV10 (U = 1.7 eV on Mn)", "starting_structure": "a calculated one from the Materials Project"}, "values": {"neel_temperature_K": 73, "mean_field_temperature_K": 142, "curie_weiss_temperature_K": -170, "model_keeps_the_order": true, "magnon_bandwidth_meV": 14, "fastest_magnon_speed_km_per_s": 7.3, "mean_spins_with_what_they_induce_μB": {"Mn": 5.0}, "chief_couplings": [{"pair": "Mn–Mn", "distance_Å": 5.0, "neighbours": 4, "spins": "opposed", "J_meV": -8.4}, {"pair": "Mn–Mn", "distance_Å": 5.11, "neighbours": 1, "spins": "opposed", "J_meV": -6.5}, {"pair": "Mn–Mn", "distance_Å": 7.07, "neighbours": 4, "spins": "parallel", "J_meV": -0.39}, {"pair": "Mn–Mn", "distance_Å": 7.15, "neighbours": 4, "spins": "parallel", "J_meV": -0.5}]}, "ground_state": {"method": "r²SCAN+U+rVV10", "program": "dft", "energy_above_hull_meV_per_atom": 19, "magnetic_order": "antiferromagnetic"}, "notes_on_the_results": {"notes": ["They are fitted to E = −Σ J e·e over pairs of unit vectors, so a positive J favours parallel spins. There are 6 couplings, out to 8.7 Å, which take in those of longer bonds. Of the couplings, 2 are too small to tell from none, and taken as none. The fit misses the energies by 0.08 meV per spin, where those energies span 40 meV per spin.", "All of one atom's couplings add up to: Mn +36.7 meV. In such a sum each counts as positive where it favours this order. In the model, parallel spins lie 40 meV per spin above this order, with the structure held.", "In the model this order is stable against every small turn, so no spiral, canting or other order lies lower.", "In one direction its order has next to no stiffness, since its layers or chains are hardly coupled or since couplings cancel, and a lone layer or chain of such spins never quite orders. So the Monte Carlo's figure is only an estimate: the temperature at which the order spreads across the finite sample that was simulated, or across one of its layers. Whether and where the real crystal orders would depend on its anisotropy and on quantum fluctuations, which are left out.", "The magnons are from linear spin-wave theory without anisotropy. The long waves' speed in the slowest direction couldn't be settled."]}, "run_times": {"this_property": ["r²SCAN+U+rVV10 single point, 11 runs (24 atoms, spin-polarised): from 8 s to 18 s (both of those: 24 k-points) on 16 vCPUs (AMD EPYC), summing to 2.1 min.", "r²SCAN+U+rVV10 single point, 2 runs (12 atoms, 49 k-points, spin-polarised): 14 to 25 s each on 4 vCPUs (AMD EPYC).", "UppASD, classical Heisenberg Monte Carlo temperature scan with the model's ground state and spin waves (4 spins and 26 couplings per cell, supercells of some thousands of spins): 28 s on 16 vCPUs (Intel Xeon).", "Together these used 44 vCPU-minutes."]}}